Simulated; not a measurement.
{"formula": "Ho3Ru4Si12", "space_group": "Cmce", "property": "orbital make-up of the electronic states", "method": {"name": "r²SCAN, with Löwdin's projections of the states", "program": "our DFT code", "known_error": "In our tests on 61 crystals, our DFT code and VASP agreed within 0.05 eV on a centre and 1 point on a share nine times in ten, but another choice of orbitals often changes a share by 10 to 60% of itself, and typically moves a centre by 0.1 eV, or by 0.3 for an early metal's d and 0.7 for a metal's p."}, "notes": ["Our DFT code projects the states on free atoms' orbitals, made orthogonal by Löwdin's method, and our own script averages over energy, so counts and shares are approximate.", "A shell's centre is the mean energy of the middle 80% of its filled states, over all its element's atoms, and its marks are the means around their 10% and 90% points. Its count includes its share of the bonds, so a formally empty shell has one too.", "Energies are from the Fermi level, and states are counted down to −12 eV, or −17 for Ho 5d and Si 3p. A shell may have gaps between its marks, so its centre is a mean and needn't be a level. Weight in a distant band can pull a mark far out, and the centre too.", "Densities of states are of both spins, and are converged to about 5%, except beside narrow peaks and in dips. Those at the Fermi level are averaged over about 0.1 eV, so beside a steep edge they take in its tail.", "The rest of the states lies in shells that aren't named, such as most elements' outer s, or in no orbital, as between the atoms. Most metals' empty p shells aren't projected on, so their neighbours' counts and shares take in part of that weight.", "The d shell of Ho is wide enough to take in part of the neighbours' states, so its weight in the filled states and at the Fermi level can be too high.", "The remaining notes are on the crystal's structure and ground state.", "Ho is calculated as trivalent, with its 4f electrons held in the core, so their moment and levels are left out. Its PAW file is pslibrary's, regenerated with an added f projector that was set by agreement with VASP."], "values": {"filled_shells": {"Ho 5d": {"electrons_per_atom": 2.2, "centre_eV": -3.78, "lower_mark_eV": -8.8, "upper_mark_eV": -1.1}, "Ru 4d": {"electrons_per_atom": 7.6, "centre_eV": -3.33, "lower_mark_eV": -6.0, "upper_mark_eV": -1.4}, "Si 3p": {"electrons_per_atom": 2.7, "centre_eV": -4.64, "lower_mark_eV": -9.5, "upper_mark_eV": -1.5}}, "states_at_the_fermi_level_per_eV_per_atom": 0.2, "mean_states_per_eV_per_atom_in_ranges_from_the_fermi_level": {"−1.5 to 0 eV": 0.28, "−0.3 to 0 eV": 0.18, "0 to 0.3 eV": 0.19, "0 to 1.5 eV": 0.38}, "shares_at_the_fermi_level_percent": {"Si 3p": 33, "Ru 4d": 30, "Ho 5d": 23, "the rest": 14}, "states_at_the_fermi_level_per_eV_per_atom_of_its_element": {"Ho 5d": 0.29, "Ru 4d": 0.29, "Si 3p": 0.1}}, "structure": {"cell": {"a": 18.423, "b": 8.083, "c": 8.087}, "sites": [["Ho", "4a", 0, 0, 0], ["Ho", "8e", 0.25, 0.2468, 0.25], ["Ru", "8d", 0.1691, 0, 0], ["Ru", "8f", 0, 0.1272, 0.6274], ["Si", "8d", 0.2945, 0, 0], ["Si", "8f", 0, 0.1663, 0.334], ["Si", "16g", 0.1172, 0.0041, 0.7274], ["Si", "16g", 0.1172, 0.2275, 0.5054]], "relaxed_in": "r²SCAN", "starting_structure": "a calculated one from the Materials Project"}, "ground_state": {"method": "r²SCAN", "program": "our DFT code", "energy_above_hull_meV_per_atom": 4, "magnetic_order_without_4f_moments": "none"}, "notes_on_the_results": {"notes": ["Within 1.5 eV of the Fermi level the density of states, per eV and atom and averaged over about 0.1 eV, is highest (0.52) at +1.00 eV. Within 1.5 eV of the Fermi level it is lowest (0.079) at −0.35 eV."]}, "run_times": {"this_property": ["Our DFT code, r²SCAN single point with density of states (38 atoms, 5×5×5 k-mesh, 648-point k-mesh for the density of states): 2.5 min on 16 vCPUs (AMD EPYC)."]}}